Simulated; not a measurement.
{"material": "amorphous Ge₄₆Si₁₅Se₃₄Te₅", "nominal_atomic_percent": {"Ge": 46.0, "Se": 34.0, "Si": 15.0, "Te": 5.0}, "how_its_cells_were_made": "A learned potential (a NEP) cooled 6 melts of about 100 atoms (starting temperature 1200 K) at 0.7 K/ps, under 0.3 GPa, and another, PET-MAD, annealed them. VASP, in r²SCAN+rVV10 without spin, then relaxed each glass's atoms and volume at 0 K. The melts were cooled under a load, which was chosen to bring six trial glasses near their measured densities. So fast a quench leaves more disorder than a real glass has, and the composition may really crystallise or unmix.", "cells": 6, "density": {"method": "The volume that VASP's r²SCAN+rVV10 gave after the learned potential's quench.", "known_error": "It was about 4% under the measured density in 32 chalcogenide glasses and films.", "g_per_cm3": 4.48}, "thermal_conductivity": {"method": "Calculated by the harmonic theory of Allen and Feldman, in r²SCAN+rVV10 without spin, by our plane-wave PAW DFT code. That relaxed each cell's atoms again at its volume, to 0.003 eV/Å, and found its force constants by perturbation theory, at 300 eV and Γ. They were interpolated to 4×4×4 wavevectors, with the long-ranged forces of the Born charges. Those forces are left out in cells 1, 2, 4 and 6, where the filled and empty levels at that k-point, which may be a defect's, lie within 0.5 eV, and the levels there are smeared by 0.05 eV. A mode's diffusivity sums its couplings to the others by the heat flux, and we gave that sum's delta function a Gaussian's standard deviation of 0.48 to 0.52 meV, which is four spacings of the lower half of the modes. The modes have Bose–Einstein statistics, and the structure is frozen at every temperature. Anharmonicity, the long free paths of sound waves, any electrons' heat and a film's interfaces are left out.", "known_error": "It usually reads low, and it failed its check on changes. For about 35 chalcogenide glasses and films at room temperature, it gave a median of about 0.75 of the measured value, and 0.6 to 1.15 for eight in ten. Most bulk selenides read about 0.7, as did Ge₂Sb₂Te₅, the best-measured film, while one laboratory's films and two Te-rich glasses mostly read high. It followed the changes among bulk Ge–Ga–Se glasses, but among like tellurides it did worse than assuming none. Other temperatures are unchecked, and many such glasses soften or crystallise below 600 K.", "numerical_tests": "In tests on about ten chalcogenide cells, another k-point moved the value at 300 K by up to 4%, and the recommended 500 eV by about 1% at most. Leaving out the Born charges' forces lowered it by 2 to 6%. VASP's force constants, with our own sum, gave 7% more in one cell. Twice the atoms moved GeSe₂'s by −1 ± 3%.", "cautions": ["Some of these results are doubtful; see the notes after them."], "at_300_k_w_per_m_k": 0.214, "its_standard_error_over_the_cells": 0.003, "by_cell_at_300_k_w_per_m_k": {"1": 0.208, "2": 0.223, "3": 0.224, "4": 0.206, "5": 0.209, "6": 0.211}, "thermal_diffusivity_at_300_k_mm2_per_s": 0.147, "by_temperature_w_per_m_k": {"100 K": 0.186, "150 K": 0.201, "200 K": 0.208, "250 K": 0.212, "300 K": 0.214, "400 K": 0.216, "500 K": 0.217, "600 K": 0.217}, "notes_on_the_results": {"cautions": ["In cell 3, some interpolated modes away from Γ are imaginary, and are left out."]}}, "minimum_thermal_conductivity": {"method": "Cahill and Pohl's formula, for comparison, with the speeds of sound from Voigt's averages of VASP's r²SCAN+rVV10 elastic constants. For those a learned potential proposed how the ions follow a strain.", "known_error": "It reads high. For about 35 chalcogenides, the value at 300 K was a median 1.3 times the measured one, and 1.1 to 2.1 for eight in ten. Such cells' Young's moduli average about 14% under the measured ones, so the speeds are probably a little low.", "longitudinal_and_transverse_speeds_km_per_s": [3.32, 1.89], "at_300_k_w_per_m_k": 0.43, "at_high_temperature_w_per_m_k": 0.45}, "thermodynamics": {"method": "Our harmonic sums over the same r²SCAN+rVV10 modes of our DFT code, at constant volume.", "known_error": "They weren't checked against measurements. They leave out anharmonicity, expansion, the glass transition and the configurational entropy.", "heat_capacity_j_per_g_k": {"100 K": 0.219, "150 K": 0.27, "200 K": 0.299, "250 K": 0.315, "300 K": 0.325, "400 K": 0.336, "500 K": 0.342, "600 K": 0.345}, "vibrational_entropy_at_300_k_j_per_k_and_mole_of_atoms": 36.0, "zero_point_energy_mev_per_atom": 32.9}, "vibrations": {"method": "Our sums over the same harmonic r²SCAN+rVV10 modes and Allen–Feldman diffusivities of our DFT code, with the cells pooled. A participation ratio is 1 where all atoms share a mode's energy equally.", "known_error": "They weren't checked against measurements. In four cells of various glasses, VASP's wavenumbers agreed within about 5 cm⁻¹ (root mean square). So small a cell describes the lowest band poorly, and overstates a localised mode's participation ratio.", "columns": ["per cent of the modes", "their mean diffusivity in mm²/s", "per cent of the conductivity at 300 K", "their mean participation ratio at Γ", "per cent of the infrared intensity at Γ, by the Born charges of cells 3 and 5"], "by_wavenumber_per_cm": {"0 to 50": [9.1, 0.411, 27.6, 0.32, 1.8], "50 to 100": [25.1, 0.235, 43.1, 0.45, 8.1], "100 to 150": [15.7, 0.135, 15.2, 0.38, 10.2], "150 to 200": [12.0, 0.095, 7.9, 0.28, 11.4], "200 to 250": [13.6, 0.044, 4.0, 0.21, 11.2], "250 to 300": [10.4, 0.021, 1.4, 0.13, 10.8], "300 to 350": [2.2, 0.007, 0.1, 0.03, 6.2], "350 to 400": [5.1, 0.011, 0.3, 0.04, 20.6], "400 to 450": [4.8, 0.011, 0.3, 0.04, 16.0], "450 to 500": [1.6, 0.003, 0.0, 0.03, 2.8], "500 to 550": [0.3, 0.001, 0.0, 0.02, 0.8]}}, "run_times": ["r²SCAN+rVV10 relaxation, perturbation theory and Allen–Feldman sums in our DFT code, 4 runs (100 atoms): 726 to 871 s each on 16 vCPUs (AMD EPYC).", "r²SCAN+rVV10 relaxation, perturbation theory with a field and Allen–Feldman sums in our DFT code, 2 runs (100 atoms): 764 to 842 s each on 16 vCPUs (AMD EPYC)."]}